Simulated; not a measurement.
{"formula": "NaTaCl6", "space_group": "P2_1/c", "property": "band gap under pressure", "method": {"name": "r²SCAN+rVV10, from cells of slightly less and more volume with the shape and atoms relaxed, at 0 K", "program": "dft", "known_error": "In our tests of r²SCAN on nine mostly stiff crystals without moments, the gap's dE/d ln V was on average 1.0 eV from the measured one and its dE/dP 7 meV per GPa, though a soft crystal's error per GPa can be many times that."}, "notes": ["Its molecules, chains or layers are only weakly bound to one another, so the modulus, and any slope per GPa, is rough.", "The slopes leave out spin–orbit coupling, which can change them.", "The remaining notes are on the crystal's structure and ground state.", "The gap of a halide in r²SCAN+rVV10 is typically 25 to 35% too narrow, by our tests."], "caution": "Some of these results are doubtful; see the notes after them.", "structure": {"cell": {"a": 6.334, "b": 6.8, "c": 18.701, "beta": 91.24}, "sites": [["Na", "4e", 0.2056, 0.1883, 0.2531], ["Ta", "4e", 0.2584, 0.7147, 0.6139], ["Cl", "4e", 0.0484, 0.0349, 0.846], ["Cl", "4e", 0.0819, 0.0083, 0.6542], ["Cl", "4e", 0.1086, 0.7473, 0.0032], ["Cl", "4e", 0.382, 0.6833, 0.7395], ["Cl", "4e", 0.4142, 0.0834, 0.0896], ["Cl", "4e", 0.4428, 0.106, 0.4097]], "relaxed_in": "r²SCAN+rVV10", "starting_structure": "a measured one from the Crystallography Open Database"}, "values": {"gap_slope_with_pressure_meV_per_GPa": -44.3, "gap_slope_with_log_volume_eV": 0.63, "least_direct_gap_slope_with_log_volume_eV": 0.29, "hydrostatic_bulk_modulus_GPa": 14.2}, "ground_state": {"method": "r²SCAN+rVV10", "program": "dft", "energy_above_hull_meV_per_atom": 0, "band_gap_eV": 3.19, "band_gap_with_spin_orbit_eV": 3.11, "magnetic_order": "none"}, "notes_on_the_results": {"notes": ["With 2% less and more volume (steps of 0.02 in ln V), and the shape and atoms relaxed, the pressure changes by +0.31 and −0.26 GPa, which is a bulk modulus of 14.2 GPa. Each 1% of volume changes a by 0.39%, b by 0.27% and c by 0.34%, and the angles too.", "The r²SCAN+rVV10 gap changes by −13 meV when squeezed and by +12 meV when stretched, so dE/d ln V is 0.63 eV and dE/dP is −44.3 meV per GPa.", "The least direct gap changes by −6 meV when squeezed and by +6 meV when stretched, so its dE/d ln V is 0.29 eV and its dE/dP is −20.3 meV per GPa.", "A slope of under 1 eV in the volume is within the method's error, so even its sign is unsure."]}, "run_times": {"this_property": ["r²SCAN+rVV10 relaxation in a fixed cell, 9 runs (32 atoms, 50 k-points): from 44 s (3 steps) to 89 s (5 steps) on 16 vCPUs (Intel Xeon), summing to 9.4 min.", "r²SCAN+rVV10 single point with band energies, 3 runs (32 atoms, 12 k-points, bands at 36 k-points): 26 to 32 s each on 16 vCPUs (Intel Xeon), summing to 90 s.", "Together these used 2.9 vCPU-hours."]}}